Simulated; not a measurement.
{"formula": "Cs2HF", "space_group": "R-3m", "property": "refractive index and optical absorption", "method": {"name": "r²SCAN+rVV10 by independent particles, moved to HSE06's gap, without excitons, local fields, phonons or spin–orbit coupling", "program": "dft", "known_error": "In our tests on 54 crystals with direct gaps over 1.2 eV, it missed the refractive index measured below the gap by 3% on average, while Abbe numbers were about a quarter too high, and absorption near the edge was often only half the measured."}, "notes": ["The onsets rest on HSE06's gap, which is too narrow in such halides, and leave out excitons, which lower a real edge and so take back part of that error. In our tests on five, that gap lay from 1.5 eV under the measured edge of absorption to 0.3 above it.", "Coordinates of k are in the reciprocal axes of the conventional cell.", "The remaining notes are on the crystal's structure and ground state.", "The gap in r²SCAN+rVV10 is typically 20 to 30% too narrow, by our tests."], "values": {"refractive_index_at_long_wavelengths": 1.62, "electronic_permittivity": 2.63, "refractive_index_at_589_nm": 1.65, "birefringence_at_long_wavelengths": 0.005, "birefringence_at_589_nm": 0.005, "abbe_number": 30, "onset_of_direct_absorption_at_1_per_μm_eV": 4.58, "onset_above_band_gap_eV": 0.21, "onset_of_direct_absorption_at_10_per_μm_eV": 4.74, "direct_absorption_at_589_nm_per_μm": 0, "efficiency_of_an_ideal_solar_cell_0.5_μm_thick_by_direct_absorption_percent": 0.0}, "structure": {"cell": {"a": 4.302, "c": 21.257}, "sites": [["Cs", "6c", 0, 0, 0.2453], ["H", "3a", 0, 0, 0], ["F", "3b", 0, 0, 0.5]], "relaxed_in": "r²SCAN+rVV10", "starting_structure": "a calculated one from the Alexandria database"}, "ground_state": {"method": "r²SCAN+rVV10", "program": "dft", "energy_above_hull_meV_per_atom": 7, "magnetic_order": "none"}, "notes_on_the_results": {"notes": ["Every transition is moved up by 0.74 eV, which makes the least direct gap 4.58 eV, as in HSE06. The band gap in HSE06 is 4.37 eV, and without phonons nothing is absorbed between the two.", "The transition across r²SCAN+rVV10's least direct gap, at a point near k = (0, 0.43, 0.67), is weak: its Kane energy 2|p|²/m is 0.33 eV, as a mean over polarisations (0.47 across c and 0.06 along c). The first transition at that point whose mean Kane energy is 1 eV or more lies 2.46 eV higher.", "The polarisations' onsets lie close together: their spread, from where one reaches 1 per μm to where all do, is 0.01 eV.", "Up to 12 eV, the mean ε₂, smoothed by 0.1 eV, has 5 peaks, of which the lowest in energy and the most prominent are 1.7 at 5.1 eV, 1.5 at 6.7 eV, 2.1 at 7.7 eV and 1.9 at 10.7 eV."]}, "run_times": {"this_property": ["HSE06 single point with band energies (4 atoms, 49 k-points, bands at 7 k-points): 8 s on 16 vCPUs (Intel Xeon).", "r²SCAN+rVV10 single point with independent-particle optics (4 atoms, 196 k-points, 34 bands, k·p interpolation between the k-points): 19 s on 4 vCPUs (Intel Xeon).", "r²SCAN+rVV10 single point with independent-particle optics (4 atoms, 196 k-points, 1 k-point for the optics, 11 empty bands): 13 s on 4 vCPUs (Intel Xeon).", "Together these used 4.3 vCPU-minutes."]}}